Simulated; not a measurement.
{"formula": "RhPtZn3Sn2", "space_group": "P6_3/mmc", "property": "electric field gradients and quadrupole couplings", "method": {"name": "r²SCAN", "program": "dft", "known_error": "These runs use's own PAW data, which differ from the ground state's."}, "notes": ["The gradients are for atoms at rest. Vzz is the tensor's principal value of largest size. A coupling is the size of eQVzz/h, for the isotope's tabulated quadrupole moment Q (Stone, IAEA, INDC(NDS)-0833, 2021). A site's number counts its element's sites in the structure's order.", "Spin–orbit coupling is left out, which can move the gradients at and beside Pt and Sn. In our tests it moved some heavy elements' by next to nothing, and Bi's in Bi₂Se₃ by over half.", "We haven't compared a gradient at Pt with measurement, so the known error doesn't cover it."], "caution": "Some of these results are doubtful; see the notes after them.", "values": {"sites": {"Rh": {"Vzz_1e21_V_per_m2": -3.1, "asymmetry": 0.0}, "Pt": {"Vzz_1e21_V_per_m2": -12.2, "asymmetry": 0.0, "Vzz_axis": "along c (towards a neighbouring Zn)"}, "Zn1": {"Vzz_1e21_V_per_m2": 10.8, "asymmetry": 0.0, "isotope": "67Zn", "quadrupole_coupling_size_MHz": 31.7, "highest_NQR_line_MHz": 9.52}, "Zn2": {"Vzz_1e21_V_per_m2": -4.15, "asymmetry": 0.0, "isotope": "67Zn", "quadrupole_coupling_size_MHz": 12.2, "highest_NQR_line_MHz": 3.67}, "Sn": {"Vzz_1e21_V_per_m2": -7.41, "asymmetry": 0.0}}}, "structure": {"cell": {"a": 4.285, "c": 15.635}, "sites": [["Rh", "2c", "1/3", "2/3", 0.25], ["Pt", "2a", 0, 0, 0], ["Zn", "2d", "1/3", "2/3", 0.75], ["Zn", "4e", 0, 0, 0.1697], ["Sn", "4f", "1/3", "2/3", 0.0762]], "relaxed_in": "r²SCAN", "starting_structure": "a calculated one, made by putting other elements into a structure from the Materials Project or the Crystallography Open Database and relaxing it with the learned potential PET-OMat"}, "ground_state": {"method": "r²SCAN", "program": "dft", "energy_above_hull_meV_per_atom": 10, "magnetic_order": "none"}, "notes_on_the_results": {"notes": ["By Löwdin's projections in the DFT code, Pt's d orbitals hold 9.09 electrons, and dxy + dx²−y² − (dxz + dyz)/2 − dz² is −0.04, with z along the axis of Vzz. These counts move charge from anions to cations, so they compare only between sites with like neighbours, and to about 0.03 electron. A positive imbalance makes Vzz more positive, but uneven p orbitals, which aren't counted, often outweigh it.", "The gradient at Pt is what is left of large parts that cancel.", "At Rh, Zn1, Zn2 and Sn, a coarser mesh of k-points may change the gradient by up to a quarter, or by 0.04 × 10²¹ V/m² where it is small."]}, "run_times": {"this_property": ["r²SCAN single point with electric field gradients (14 atoms, 900 k-points): 95 s on 4 vCPUs (Intel Xeon).", "r²SCAN single point with electric field gradients on a coarser k-mesh as a check (14 atoms, 576 k-points): 70 s on 4 vCPUs (Intel Xeon).", "r²SCAN single point (14 atoms, 576 k-points): 41 s on 4 vCPUs (AMD EPYC).", "Together these used 14 vCPU-minutes."]}}